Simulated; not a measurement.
{"formula": "C12H13NO3S", "space_group": "P2_1", "property": "spin–orbit splittings at the band edges", "method": {"name": "r²SCAN with spin–orbit coupling", "program": "dft", "known_error": "In our tests on 11 semiconductors with no atom heavier than tellurium, r²SCAN's split-off energies were typically 5% under the measured ones (in Carrier and Wei, arXiv:cond-mat/0403409), while its gaps are usually too narrow, and its spin splittings have had only one test against measurement (Sakano et al., arXiv:1205.3005)."}, "notes": ["The bands, and so the gap, were made self-consistent with spin–orbit coupling, with no atom moved.", "Coordinates of k are in the reciprocal axes of the conventional cell.", "The remaining notes are on the crystal's structure and ground state.", "In a crystal of molecules, the gap in r²SCAN+rVV10 was typically 35 to 45% narrower than by G₀W₀ in our tests."], "structure": {"cell": {"a": 5.144, "b": 5.63, "c": 20.385, "beta": 93.77}, "sites": [["C", "2a", 0.0386, 0.0097, 0.3067], ["C", "2a", 0.0855, 0.2947, 0.395], ["C", "2a", 0.0957, 0.6683, 0.571], ["C", "2a", 0.154, 0.214, 0.334], ["C", "2a", 0.1546, 0.7784, 0.0857], ["C", "2a", 0.1423, 0.3861, 0.6593], ["C", "2a", 0.2026, 0.5, 0.2282], ["C", "2a", 0.2121, 0.4628, 0.5976], ["C", "2a", 0.3308, 0.4082, 0.1152], ["C", "2a", 0.3632, 0.5886, 0.1733], ["C", "2a", 0.4103, 0.3256, 0.5624], ["C", "2a", 0.4156, 0.8037, 0.9049], ["H", "2a", 0.0898, 0.95, 0.2587], ["H", "2a", 0.1187, 0.4956, 0.0216], ["H", "2a", 0.1728, 0.4556, 0.4157], ["H", "2a", 0.1463, 0.7312, 0.5231], ["H", "2a", 0.1992, 0.2644, 0.1272], ["H", "2a", 0.2289, 0.226, 0.6807], ["H", "2a", 0.3227, 0.6993, 0.8648], ["H", "2a", 0.2818, 0.9433, 0.9183], ["H", "2a", 0.3636, 0.1362, 0.5619], ["H", "2a", 0.4211, 0.3854, 0.5118], ["H", "2a", 0.3963, 0.8454, 0.4124], ["H", "2a", 0.4329, 0.1149, 0.8101], ["H", "2a", 0.4524, 0.6859, 0.947], ["O", "2a", 0.0418, 0.9419, 0.0567], ["O", "2a", 0.0321, 0.0137, 0.7743], ["O", "2a", 0.2571, 0.8088, 0.1488], ["N", "2a", 0.2027, 0.5586, 0.0652], ["S", "2a", 0.3979, 0.3582, 0.2915]], "relaxed_in": "r²SCAN+rVV10", "starting_structure": "a measured one from the Crystallography Open Database"}, "values": {"r²SCAN_gap_without_the_coupling_eV": 3.91, "r²SCAN_gap_with_the_coupling_eV": 3.91, "valence_top_at": "near k = (0.5, 0, −0.33)", "conduction_bottom_at": "Γ", "valence_spin_splitting_meV": 0, "valence_spin_splitting_coefficient_α_eV_Å": "under 0.05", "conduction_spin_splitting_meV": 0, "conduction_spin_splitting_coefficient_α_eV_Å": "under 0.05"}, "ground_state": {"method": "r²SCAN+rVV10", "program": "dft", "energy_above_hull_meV_per_atom": 178, "magnetic_order": "none"}, "notes_on_the_results": {"notes": ["Without the coupling, neither edge is a threefold level that lies clear of the other bands, so no split-off energy is given.", "Spins at the valence edge: the band's two branches lie within 1 meV of each other. Near the zone-boundary point k = (0.5, 0, −0.5) they have no splitting that is linear in k, or one with a coefficient under 0.05 eV Å.", "Spins at the conduction edge: the band's two branches lie within 1 meV of each other. Near Γ they have no splitting that is linear in k, or one with a coefficient under 0.05 eV Å."]}, "run_times": {"this_property": ["r²SCAN single point, 2 runs (60 atoms): 16 s (16 k-points) and 25 s (84 k-points) on 16 vCPUs.", "r²SCAN single point with band energies, 2 runs (60 atoms, 16 k-points): 16 s (bands at 44 k-points) and 57 s (bands at 63 k-points) on 16 vCPUs.", "r²SCAN+SOC single point with band energies (60 atoms, 16 k-points, with a search for the band edges over many further k-points): 2.3 min on 16 vCPUs (Intel Xeon).", "Together these used 67 vCPU-minutes."]}}